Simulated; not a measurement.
{"material": "amorphous Al₀.₈Y₀.₂O₁.₂₉N₀.₁₄ on 4H-SiC", "family": "amorphous insulators on GaN and silicon carbide", "design": {"channel": "4H-SiC", "host": "Al", "guest": "Y", "share": 0.2, "nitrogen": 0.1}, "what": "one periodic stack of amorphous Al₀.₈Y₀.₂O₁.₂₉N₀.₁₄ and 4H-SiC(0001), with two interfaces", "formula": "Al36Y9C120H24N7O69Si120", "method": "Quenched from the melt with the learned potential PET-MAD, and partly relaxed in r²SCAN with the channel's inner planes held. The barriers use this stack's line-up, HSE06 edges for the channel, and dielectric-dependent PBE0 edges for the vibrating glass. The channel is two mirrored halves, whose backs are capped with hydrogen and face each other across a gap.", "check_against_measurements": {"summary": "Barriers for holes were compared with 18 photoemission values from three groups, mostly of simple oxides on GaN. A change of insulator within one group's values was 0.63 eV off, against 1.03 eV for predicting no change, but among the metal oxides alone it was hardly better than predicting no change. Barriers for electrons failed the same check (1.6 eV off, no better than no change), and oxynitrides, the interface's own dipole and the other properties are unchecked.", "properties": {"barrier for holes": {"bar": "missed, with an error in a change of 0.63 eV, where 0.5 was allowed and predicting no change gives 1.03", "least_change_taken_as_resolved": "0.65 eV"}}, "failed": {"barrier for electrons": "an error in a change of 1.63 eV, against a bar of 0.50 and 1.60 for predicting no change"}}, "known_limit": "Against 12 measured cases on GaN and SiC, ten of this method's conduction edges were within about 0.8 eV, as often high as low. MgO's was about 3 eV too low, and that of an oxide of Al and Ti 1.5 eV too high. So a change in the barrier for electrons between insulators was no better than predicting none.", "caveats": ["By our own rule, a cell is partly crystallised if its cations' strongest Bragg peak is over half a perfect crystal's. Glassy ones have 0.15 to 0.4 of it, and some lie between.", "The hybrid's gaps of these glasses can miss those of real films by about 2 eV either way. Silica's is 9.9 eV against a measured 8.9 (Afanas'ev and Stesmans, 2000), and MgO's barriers on GaN are 2.3 eV for holes and 0.1 for electrons, against a measured 1.2 and 2.8 (Supardan and colleagues, 2019)."], "against_photoemission": "This very pair wasn't compared. In the check's Al₂O₃ on 4H-SiC, the insulator's conduction edge over the channel's valence edge is 0.82 eV below one group's measured value, and the barrier for holes is 0.71 eV above one group's measured value. Nitrogen moves the valence edge, and this design may miss by another amount.", "quench_ps": 13.8, "partly_crystallised": false, "strongest_bragg_peak_of_the_cations": 0.159, "barriers_ev": {"electrons": 0.824, "holes": 2.13}, "r2scan_gap_at_one_k_point_ev": 2.921, "largest_force_left_ev_angstrom": 0.141, "structure_from_learned_potential": {"lattice_angstrom": [[9.228, 5.328, 0.0], [-9.228, 5.328, 0.0], [0.0, 0.0, 44.683]], "sites_fractional": [["Si", 0.0035, 0.5072, 0.6119], ["Si", 0.1647, 0.8383, 0.612], ["Si", 0.0059, 0.014, 0.6107], ["Si", 0.171, 0.3456, 0.6119], ["Si", 0.338, 0.6775, 0.6161], ["Si", 0.3348, 0.1727, 0.6118], ["Si", 0.5045, 0.5059, 0.6142], ["Si", 0.6724, 0.8393, 0.6149], ["Si", 0.4957, 0.0034, 0.6151], ["Si", 0.6715, 0.3439, 0.6141], ["Si", 0.838, 0.6777, 0.6127], ["Si", 0.8367, 0.1765, 0.6135], ["C", 0.1699, 0.6728, 0.5993], ["C", 0.3323, 0.0034, 0.5986], ["C", 0.1706, 0.1779, 0.598], ["C", 0.3395, 0.5106, 0.6003], ["C", 0.5051, 0.8402, 0.601], ["C", 0.5046, 0.3401, 0.5994], ["C", 0.6699, 0.673, 0.5996], ["C", 0.8341, 0.0076, 0.5995], ["C", 0.6666, 0.1727, 0.6014], ["C", 0.8372, 0.509, 0.5994], ["C", 0.0018, 0.8428, 0.5985], ["C", 0.0013, 0.3403, 0.5981], ["Si", 0.1677, 0.6675, 0.557], ["Si", 0.3332, 0.0001, 0.5568], ["Si", 0.1673, 0.1686, 0.5562], ["Si", 0.3347, 0.5024, 0.5575], ["Si", 0.5008, 0.8341, 0.558], ["Si", 0.5012, 0.3347, 0.5571], ["Si", 0.6668, 0.6677, 0.5572], ["Si", 0.8325, 0.001, 0.557], ["Si", 0.6662, 0.1674, 0.5578], ["Si", 0.8337, 0.5014, 0.5569], ["Si", 0.0002, 0.8347, 0.5564], ["Si", 1.0, 0.3343, 0.5564], ["C", 0.1667, 0.5, 0.543], ["C", 0.3333, 0.8333, 0.543], ["C", 0.1667, 1.0, 0.543], ["C", 0.3333, 0.3333, 0.543], ["C", 0.5, 0.6667, 0.543], ["C", 0.5, 0.1667, 0.543], ["C", 0.6667, 0.5, 0.543], ["C", 0.8333, 0.8333, 0.543], ["C", 0.6667, 1.0, 0.543], ["C", 0.8333, 0.3333, 0.543], ["C", 0.0, 0.6667, 0.543], ["C", 0.0, 0.1667, 0.543], ["Si", 0.1667, 0.5, 0.5006], ["Si", 0.3333, 0.8333, 0.5006], ["Si", 0.1667, 1.0, 0.5006], ["Si", 0.3333, 0.3333, 0.5006], ["Si", 0.5, 0.6667, 0.5006], ["Si", 0.5, 0.1667, 0.5006], ["Si", 0.6667, 0.5, 0.5006], ["Si", 0.8333, 0.8333, 0.5006], ["Si", 0.6667, 1.0, 0.5006], ["Si", 0.8333, 0.3333, 0.5006], ["Si", 0.0, 0.6667, 0.5006], ["Si", 0.0, 0.1667, 0.5006], ["C", 0.1667, 0.6667, 0.4865], ["C", 0.3333, 0.0, 0.4865], ["C", 0.1667, 0.1667, 0.4865], ["C", 0.3333, 0.5, 0.4865], ["C", 0.5, 0.8333, 0.4865], ["C", 0.5, 0.3333, 0.4865], ["C", 0.6667, 0.6667, 0.4865], ["C", 0.8333, 0.0, 0.4865], ["C", 0.6667, 0.1667, 0.4865], ["C", 0.8333, 0.5, 0.4865], ["C", 0.0, 0.8333, 0.4865], ["C", 0.0, 0.3333, 0.4865], ["Si", 0.1667, 0.6667, 0.4442], ["Si", 0.3333, 0.0, 0.4442], ["Si", 0.1667, 0.1667, 0.4442], ["Si", 0.3333, 0.5, 0.4442], ["Si", 0.5, 0.8333, 0.4442], ["Si", 0.5, 0.3333, 0.4442], ["Si", 0.6667, 0.6667, 0.4442], ["Si", 0.8333, 0.0, 0.4442], ["Si", 0.6667, 0.1667, 0.4442], ["Si", 0.8333, 0.5, 0.4442], ["Si", 0.0, 0.8333, 0.4442], ["Si", 0.0, 0.3333, 0.4442], ["C", 1.0, 0.5, 0.4303], ["C", 0.1667, 0.8333, 0.4303], ["C", 0.0, 0.0, 0.4303], ["C", 0.1667, 0.3333, 0.4303], ["C", 0.3333, 0.6667, 0.4303], ["C", 0.3333, 0.1667, 0.4303], ["C", 0.5, 0.5, 0.4303], ["C", 0.6667, 0.8333, 0.4303], ["C", 0.5, 1.0, 0.4303], ["C", 0.6667, 0.3333, 0.4303], ["C", 0.8333, 0.6667, 0.4303], ["C", 0.8333, 0.1667, 0.4303], ["Si", 1.0, 0.5, 0.3879], ["Si", 0.1667, 0.8333, 0.3879], ["Si", 0.0, 0.0, 0.3879], ["Si", 0.1667, 0.3333, 0.3879], ["Si", 0.3333, 0.6667, 0.3879], ["Si", 0.3333, 0.1667, 0.3879], ["Si", 0.5, 0.5, 0.3879], ["Si", 0.6667, 0.8333, 0.3879], ["Si", 0.5, 1.0, 0.3879], ["Si", 0.6667, 0.3333, 0.3879], ["Si", 0.8333, 0.6667, 0.3879], ["Si", 0.8333, 0.1667, 0.3879], ["C", 0.1667, 0.6667, 0.3738], ["C", 0.3333, 0.0, 0.3738], ["C", 0.1667, 0.1667, 0.3738], ["C", 0.3333, 0.5, 0.3738], ["C", 0.5, 0.8333, 0.3738], ["C", 0.5, 0.3333, 0.3738], ["C", 0.6667, 0.6667, 0.3738], ["C", 0.8333, 0.0, 0.3738], ["C", 0.6667, 0.1667, 0.3738], ["C", 0.8333, 0.5, 0.3738], ["C", 0.0, 0.8333, 0.3738], ["C", 0.0, 0.3333, 0.3738], ["H", 0.1667, 0.6667, 0.3498], ["H", 0.3333, 0.0, 0.3498], ["H", 0.1667, 0.1667, 0.3498], ["H", 0.3333, 0.5, 0.3498], ["H", 0.5, 0.8333, 0.3498], ["H", 0.5, 0.3333, 0.3498], ["H", 0.6667, 0.6667, 0.3498], ["H", 0.8333, 0.0, 0.3498], ["H", 0.6667, 0.1667, 0.3498], ["H", 0.8333, 0.5, 0.3498], ["H", 0.0, 0.8333, 0.3498], ["H", 0.0, 0.3333, 0.3498], ["Si", 0.9995, 0.5002, 0.9992], ["Si", 0.1677, 0.8342, 0.0002], ["Si", 0.0072, 0.0028, 0.0011], ["Si", 0.1695, 0.3379, 0.0015], ["Si", 0.3366, 0.6701, 0.001], ["Si", 0.3355, 0.1689, 0.9987], ["Si", 0.5012, 0.5047, 0.9981], ["Si", 0.6736, 0.838, 0.0005], ["Si", 0.4982, 0.9959, 0.0002], ["Si", 0.6685, 0.3361, 0.9976], ["Si", 0.8338, 0.6685, 0.0022], ["Si", 0.8311, 0.1647, 0.9992], ["C", 0.1661, 0.6668, 0.0134], ["C", 0.3337, 0.0005, 0.0139], ["C", 0.1709, 0.1711, 0.0143], ["C", 0.3354, 0.503, 0.0143], ["C", 0.5043, 0.8346, 0.0145], ["C", 0.5022, 0.3363, 0.0122], ["C", 0.6676, 0.6689, 0.0147], ["C", 0.8385, 0.0032, 0.0141], ["C", 0.6647, 0.1667, 0.0128], ["C", 0.8344, 0.5002, 0.0135], ["C", 0.0027, 0.8341, 0.0146], ["C", 0.9988, 0.334, 0.0138], ["Si", 0.1661, 0.6664, 0.0563], ["Si", 0.3335, 0.0003, 0.0562], ["Si", 0.1677, 0.1677, 0.0565], ["Si", 0.3341, 0.5005, 0.0564], ["Si", 0.501, 0.8336, 0.0566], ["Si", 0.5005, 0.3338, 0.0553], ["Si", 0.6662, 0.6668, 0.0565], ["Si", 0.8342, 0.0007, 0.0564], ["Si", 0.666, 0.1668, 0.0557], ["Si", 0.8332, 0.4994, 0.0562], ["Si", 0.0007, 0.8335, 0.0568], ["Si", 0.9995, 0.3334, 0.0562], ["C", 0.1667, 0.5, 0.0703], ["C", 0.3333, 0.8333, 0.0703], ["C", 0.1667, 1.0, 0.0703], ["C", 0.3333, 0.3333, 0.0703], ["C", 0.5, 0.6667, 0.0703], ["C", 0.5, 0.1667, 0.0703], ["C", 0.6667, 0.5, 0.0703], ["C", 0.8333, 0.8333, 0.0703], ["C", 0.6667, 1.0, 0.0703], ["C", 0.8333, 0.3333, 0.0703], ["C", 0.0, 0.6667, 0.0703], ["C", 0.0, 0.1667, 0.0703], ["Si", 0.1667, 0.5, 0.1127], ["Si", 0.3333, 0.8333, 0.1127], ["Si", 0.1667, 1.0, 0.1127], ["Si", 0.3333, 0.3333, 0.1127], ["Si", 0.5, 0.6667, 0.1127], ["Si", 0.5, 0.1667, 0.1127], ["Si", 0.6667, 0.5, 0.1127], ["Si", 0.8333, 0.8333, 0.1127], ["Si", 0.6667, 1.0, 0.1127], ["Si", 0.8333, 0.3333, 0.1127], ["Si", 0.0, 0.6667, 0.1127], ["Si", 0.0, 0.1667, 0.1127], ["C", 0.1667, 0.6667, 0.1268], ["C", 0.3333, 0.0, 0.1268], ["C", 0.1667, 0.1667, 0.1268], ["C", 0.3333, 0.5, 0.1268], ["C", 0.5, 0.8333, 0.1268], ["C", 0.5, 0.3333, 0.1268], ["C", 0.6667, 0.6667, 0.1268], ["C", 0.8333, 0.0, 0.1268], ["C", 0.6667, 0.1667, 0.1268], ["C", 0.8333, 0.5, 0.1268], ["C", 0.0, 0.8333, 0.1268], ["C", 0.0, 0.3333, 0.1268], ["Si", 0.1667, 0.6667, 0.1691], ["Si", 0.3333, 0.0, 0.1691], ["Si", 0.1667, 0.1667, 0.1691], ["Si", 0.3333, 0.5, 0.1691], ["Si", 0.5, 0.8333, 0.1691], ["Si", 0.5, 0.3333, 0.1691], ["Si", 0.6667, 0.6667, 0.1691], ["Si", 0.8333, 0.0, 0.1691], ["Si", 0.6667, 0.1667, 0.1691], ["Si", 0.8333, 0.5, 0.1691], ["Si", 0.0, 0.8333, 0.1691], ["Si", 0.0, 0.3333, 0.1691], ["C", 1.0, 0.5, 0.183], ["C", 0.1667, 0.8333, 0.183], ["C", 0.0, 0.0, 0.183], ["C", 0.1667, 0.3333, 0.183], ["C", 0.3333, 0.6667, 0.183], ["C", 0.3333, 0.1667, 0.183], ["C", 0.5, 0.5, 0.183], ["C", 0.6667, 0.8333, 0.183], ["C", 0.5, 1.0, 0.183], ["C", 0.6667, 0.3333, 0.183], ["C", 0.8333, 0.6667, 0.183], ["C", 0.8333, 0.1667, 0.183], ["Si", 1.0, 0.5, 0.2254], ["Si", 0.1667, 0.8333, 0.2254], ["Si", 0.0, 0.0, 0.2254], ["Si", 0.1667, 0.3333, 0.2254], ["Si", 0.3333, 0.6667, 0.2254], ["Si", 0.3333, 0.1667, 0.2254], ["Si", 0.5, 0.5, 0.2254], ["Si", 0.6667, 0.8333, 0.2254], ["Si", 0.5, 1.0, 0.2254], ["Si", 0.6667, 0.3333, 0.2254], ["Si", 0.8333, 0.6667, 0.2254], ["Si", 0.8333, 0.1667, 0.2254], ["C", 0.1667, 0.6667, 0.2395], ["C", 0.3333, 0.0, 0.2395], ["C", 0.1667, 0.1667, 0.2395], ["C", 0.3333, 0.5, 0.2395], ["C", 0.5, 0.8333, 0.2395], ["C", 0.5, 0.3333, 0.2395], ["C", 0.6667, 0.6667, 0.2395], ["C", 0.8333, 0.0, 0.2395], ["C", 0.6667, 0.1667, 0.2395], ["C", 0.8333, 0.5, 0.2395], ["C", 0.0, 0.8333, 0.2395], ["C", 0.0, 0.3333, 0.2395], ["H", 0.1667, 0.6667, 0.2635], ["H", 0.3333, 0.0, 0.2635], ["H", 0.1667, 0.1667, 0.2635], ["H", 0.3333, 0.5, 0.2635], ["H", 0.5, 0.8333, 0.2635], ["H", 0.5, 0.3333, 0.2635], ["H", 0.6667, 0.6667, 0.2635], ["H", 0.8333, 0.0, 0.2635], ["H", 0.6667, 0.1667, 0.2635], ["H", 0.8333, 0.5, 0.2635], ["H", 0.0, 0.8333, 0.2635], ["H", 0.0, 0.3333, 0.2635], ["O", 0.5745, 0.3783, 0.8335], ["O", 0.187, 0.2212, 0.6945], ["O", 0.168, 0.9938, 0.7549], ["Al", 0.9531, 0.0326, 0.8284], ["Al", 0.1113, 0.307, 0.8797], ["Al", 0.3658, 0.0297, 0.8805], ["O", 0.1007, 0.2603, 0.7489], ["O", 0.4955, 0.4714, 0.7659], ["Al", 0.8607, 0.5579, 0.7358], ["O", 0.0205, 0.3497, 0.6929], ["N", 0.7347, 0.6904, 0.9103], ["O", 0.2993, 0.4268, 0.8862], ["Al", 0.306, 0.9808, 0.7356], ["Al", 0.7951, 0.2244, 0.8175], ["N", 0.1048, 0.1661, 0.8544], ["O", 0.3346, 0.6842, 0.9646], ["O", 0.5036, 0.3046, 0.6968], ["Al", 0.0661, 0.5299, 0.7868], ["Y", 0.9498, 0.9373, 0.7404], ["O", 0.3237, 0.1543, 0.9625], ["O", 0.5897, 0.7983, 0.8608], ["O", 0.0695, 0.4403, 0.8665], ["O", 0.2753, 0.6846, 0.9125], ["N", 0.5054, 0.5262, 0.9604], ["Al", 0.3227, 0.1744, 0.6846], ["O", 0.2993, 0.0008, 0.6966], ["O", 0.9924, 0.603, 0.8894], ["Al", 0.2041, 0.6453, 0.7341], ["Al", 0.4828, 0.0065, 0.8197], ["Al", 0.6292, 0.6146, 0.7433], ["O", 0.6951, 0.8363, 0.6523], ["O", 0.0046, 0.0299, 0.6477], ["O", 0.8557, 0.5284, 0.6952], ["Y", 0.8374, 0.5444, 0.9281], ["O", 0.1645, 0.3534, 0.9643], ["O", 0.9929, 0.4867, 0.961], ["Al", 0.308, 0.8605, 0.6708], ["Al", 0.9959, 0.7041, 0.6771], ["Al", 0.6053, 0.2769, 0.8619], ["O", 0.1914, 0.918, 0.8641], ["O", 0.6826, 0.3418, 0.9605], ["O", 0.8846, 0.0347, 0.6946], ["Al", 0.725, 0.7688, 0.8768], ["Y", 0.3317, 0.5136, 0.9318], ["Al", 0.0794, 0.9956, 0.8723], ["O", 0.9416, 0.0518, 0.789], ["O", 0.0212, 0.5698, 0.7497], ["O", 0.328, 0.1732, 0.647], ["O", 0.6261, 0.1484, 0.7987], ["Y", 0.5436, 0.3134, 0.7863], ["N", 0.5417, 0.7204, 0.7502], ["O", 0.7272, 0.228, 0.7003], ["O", 0.319, 0.2229, 0.8012], ["Al", 0.1629, 0.3475, 0.7163], ["Y", 0.6371, 0.147, 0.9327], ["O", 0.2856, 0.7352, 0.8503], ["O", 0.0614, 0.6473, 0.8125], ["Al", 0.1554, 0.8207, 0.828], ["O", 0.8575, 0.1995, 0.6506], ["O", 0.7375, 0.3444, 0.8967], ["O", 0.0871, 0.0076, 0.9112], ["O", 0.2691, 0.5397, 0.7094], ["Y", 0.8839, 0.0142, 0.9305], ["Al", 0.9004, 0.4283, 0.8728], ["O", 0.715, 0.0229, 0.9029], ["Al", 0.664, 0.9968, 0.8655], ["Al", 0.6262, 0.4704, 0.6762], ["Al", 0.8694, 0.88, 0.6697], ["Al", 0.1647, 0.5318, 0.6728], ["O", 0.3097, 0.9601, 0.8065], ["O", 0.06, 0.9268, 0.817], ["O", 0.5011, 0.8596, 0.8079], ["O", 0.151, 0.6902, 0.6951], ["O", 0.3413, 0.9755, 0.9183], ["O", 0.32, 0.8285, 0.743], ["Al", 0.6724, 0.6793, 0.9483], ["Al", 0.0231, 0.1927, 0.6696], ["O", 0.0175, 0.2684, 0.914], ["Y", 0.5089, 0.7091, 0.6905], ["O", 0.8247, 0.6697, 0.9654], ["O", 0.1479, 0.825, 0.6491], ["O", 0.4857, 0.9732, 0.9632], ["Al", 0.4113, 0.5768, 0.7774], ["O", 0.8221, 0.6944, 0.7493], ["O", 0.5205, 0.5086, 0.6507], ["O", 0.2362, 0.5644, 0.77], ["O", 0.028, 0.9988, 0.9649], ["O", 0.6965, 0.8446, 0.9634], ["O", 0.4046, 0.5621, 0.818], ["O", 0.6974, 0.3715, 0.6513], ["O", 0.7917, 0.0908, 0.7463], ["Al", 0.9969, 0.326, 0.9495], ["O", 0.1757, 0.8403, 0.962], ["O", 0.8539, 0.6998, 0.65], ["O", 0.1585, 0.3545, 0.6483], ["O", 0.5779, 0.9251, 0.7063], ["O", 0.8874, 0.895, 0.8604], ["Al", 0.2046, 0.0432, 0.7937], ["O", 0.0015, 0.5055, 0.6499], ["Al", 0.1722, 0.6316, 0.8799], ["Al", 0.8503, 0.3597, 0.6738], ["Al", 0.6032, 0.2565, 0.7215], ["Y", 0.553, 0.9238, 0.7587], ["O", 0.4257, 0.2175, 0.8782], ["Al", 0.3219, 0.8221, 0.9417], ["Y", 0.3578, 0.3421, 0.8449], ["O", 0.7035, 0.3993, 0.7467], ["O", 0.9651, 0.8361, 0.6969], ["O", 0.7888, 0.3419, 0.8429], ["O", 0.4786, 0.1251, 0.7463], ["O", 0.6298, 0.5968, 0.7034], ["O", 0.466, 0.9892, 0.6507], ["Al", 0.9464, 0.1957, 0.7691], ["Al", 0.1899, 0.0056, 0.9424], ["N", 0.3288, 0.6859, 0.6547], ["Al", 0.4329, 0.722, 0.8352], ["Al", 0.7494, 0.0759, 0.7071], ["O", 0.806, 0.0845, 0.8375], ["N", 0.8326, 0.1646, 0.9606], ["O", 0.9425, 0.3309, 0.7924], ["N", 0.5329, 0.061, 0.8591]]}, "structure_after_r2scan": {"lattice_angstrom": [[9.228, 5.328, 0.0], [-9.228, 5.328, 0.0], [0.0, 0.0, 44.683]], "sites_fractional": [["Si", 0.0004, 0.5008, 0.612], ["Si", 0.1619, 0.832, 0.6123], ["Si", 0.0033, 0.0072, 0.6107], ["Si", 0.168, 0.3391, 0.6121], ["Si", 0.335, 0.6704, 0.6162], ["Si", 0.3321, 0.1667, 0.612], ["Si", 0.5014, 0.4996, 0.614], ["Si", 0.6701, 0.833, 0.615], ["Si", 0.4924, 0.9966, 0.6154], ["Si", 0.6683, 0.337, 0.614], ["Si", 0.8354, 0.671, 0.6127], ["Si", 0.8341, 0.1701, 0.6133], ["C", 0.1673, 0.6673, 0.5993], ["C", 0.3299, 0.9983, 0.5988], ["C", 0.1683, 0.1723, 0.5982], ["C", 0.3365, 0.5043, 0.6003], ["C", 0.5029, 0.8347, 0.6011], ["C", 0.5018, 0.3343, 0.5994], ["C", 0.6673, 0.6671, 0.5996], ["C", 0.8323, 0.0021, 0.5995], ["C", 0.664, 0.1667, 0.6014], ["C", 0.8346, 0.503, 0.5994], ["C", 0.9996, 0.8372, 0.5985], ["C", 0.9992, 0.335, 0.5982], ["Si", 0.1673, 0.6666, 0.5571], ["Si", 0.3327, 0.9992, 0.557], ["Si", 0.1669, 0.1678, 0.5564], ["Si", 0.3342, 0.5013, 0.5575], ["Si", 0.5005, 0.8332, 0.5581], ["Si", 0.5007, 0.3336, 0.5571], ["Si", 0.6664, 0.6667, 0.5572], ["Si", 0.8322, 0.0001, 0.557], ["Si", 0.6656, 0.1662, 0.5578], ["Si", 0.8333, 0.5005, 0.5569], ["Si", 0.0, 0.8339, 0.5565], ["Si", 0.9997, 0.3335, 0.5565], ["C", 0.1667, 0.5, 0.543], ["C", 0.3333, 0.8333, 0.543], ["C", 0.1667, 1.0, 0.543], ["C", 0.3333, 0.3333, 0.543], ["C", 0.5, 0.6667, 0.543], ["C", 0.5, 0.1667, 0.543], ["C", 0.6667, 0.5, 0.543], ["C", 0.8333, 0.8333, 0.543], ["C", 0.6667, 1.0, 0.543], ["C", 0.8333, 0.3333, 0.543], ["C", 0.0, 0.6667, 0.543], ["C", 0.0, 0.1667, 0.543], ["Si", 0.1667, 0.5, 0.5006], ["Si", 0.3333, 0.8333, 0.5006], ["Si", 0.1667, 1.0, 0.5006], ["Si", 0.3333, 0.3333, 0.5006], ["Si", 0.5, 0.6667, 0.5006], ["Si", 0.5, 0.1667, 0.5006], ["Si", 0.6667, 0.5, 0.5006], ["Si", 0.8333, 0.8333, 0.5006], ["Si", 0.6667, 1.0, 0.5006], ["Si", 0.8333, 0.3333, 0.5006], ["Si", 0.0, 0.6667, 0.5006], ["Si", 0.0, 0.1667, 0.5006], ["C", 0.1667, 0.6667, 0.4865], ["C", 0.3333, 0.0, 0.4865], ["C", 0.1667, 0.1667, 0.4865], ["C", 0.3333, 0.5, 0.4865], ["C", 0.5, 0.8333, 0.4865], ["C", 0.5, 0.3333, 0.4865], ["C", 0.6667, 0.6667, 0.4865], ["C", 0.8333, 0.0, 0.4865], ["C", 0.6667, 0.1667, 0.4865], ["C", 0.8333, 0.5, 0.4865], ["C", 0.0, 0.8333, 0.4865], ["C", 0.0, 0.3333, 0.4865], ["Si", 0.1667, 0.6667, 0.4442], ["Si", 0.3333, 0.0, 0.4442], ["Si", 0.1667, 0.1667, 0.4442], ["Si", 0.3333, 0.5, 0.4442], ["Si", 0.5, 0.8333, 0.4442], ["Si", 0.5, 0.3333, 0.4442], ["Si", 0.6667, 0.6667, 0.4442], ["Si", 0.8333, 0.0, 0.4442], ["Si", 0.6667, 0.1667, 0.4442], ["Si", 0.8333, 0.5, 0.4442], ["Si", 0.0, 0.8333, 0.4442], ["Si", 0.0, 0.3333, 0.4442], ["C", 1.0, 0.5, 0.4303], ["C", 0.1667, 0.8333, 0.4303], ["C", 0.0, 0.0, 0.4303], ["C", 0.1667, 0.3333, 0.4303], ["C", 0.3333, 0.6667, 0.4303], ["C", 0.3333, 0.1667, 0.4303], ["C", 0.5, 0.5, 0.4303], ["C", 0.6667, 0.8333, 0.4303], ["C", 0.5, 1.0, 0.4303], ["C", 0.6667, 0.3333, 0.4303], ["C", 0.8333, 0.6667, 0.4303], ["C", 0.8333, 0.1667, 0.4303], ["Si", 1.0, 0.5, 0.3879], ["Si", 0.1667, 0.8333, 0.3879], ["Si", 0.0, 0.0, 0.3879], ["Si", 0.1667, 0.3333, 0.3879], ["Si", 0.3333, 0.6667, 0.3879], ["Si", 0.3333, 0.1667, 0.3879], ["Si", 0.5, 0.5, 0.3879], ["Si", 0.6667, 0.8333, 0.3879], ["Si", 0.5, 1.0, 0.3879], ["Si", 0.6667, 0.3333, 0.3879], ["Si", 0.8333, 0.6667, 0.3879], ["Si", 0.8333, 0.1667, 0.3879], ["C", 0.1667, 0.6667, 0.3738], ["C", 0.3333, 0.0, 0.3738], ["C", 0.1667, 0.1667, 0.3738], ["C", 0.3333, 0.5, 0.3738], ["C", 0.5, 0.8333, 0.3738], ["C", 0.5, 0.3333, 0.3738], ["C", 0.6667, 0.6667, 0.3738], ["C", 0.8333, 0.0, 0.3738], ["C", 0.6667, 0.1667, 0.3738], ["C", 0.8333, 0.5, 0.3738], ["C", 0.0, 0.8333, 0.3738], ["C", 0.0, 0.3333, 0.3738], ["H", 0.1667, 0.6667, 0.3498], ["H", 0.3333, 0.0, 0.3498], ["H", 0.1667, 0.1667, 0.3498], ["H", 0.3333, 0.5, 0.3498], ["H", 0.5, 0.8333, 0.3498], ["H", 0.5, 0.3333, 0.3498], ["H", 0.6667, 0.6667, 0.3498], ["H", 0.8333, 0.0, 0.3498], ["H", 0.6667, 0.1667, 0.3498], ["H", 0.8333, 0.5, 0.3498], ["H", 0.0, 0.8333, 0.3498], ["H", 0.0, 0.3333, 0.3498], ["Si", 0.9967, 0.4958, 0.9989], ["Si", 0.1664, 0.831, 0.0002], ["Si", 0.0021, 0.9991, 0.0019], ["Si", 0.1666, 0.3341, 0.0015], ["Si", 0.3349, 0.6662, 0.0008], ["Si", 0.332, 0.1639, 0.9989], ["Si", 0.4977, 0.4995, 0.9984], ["Si", 0.6704, 0.8328, 0.0004], ["Si", 0.4957, 0.9917, 0.0009], ["Si", 0.6648, 0.3304, 0.9975], ["Si", 0.8315, 0.664, 0.0016], ["Si", 0.8273, 0.1597, 0.9991], ["C", 0.1642, 0.6635, 0.0131], ["C", 0.3315, 0.9971, 0.0142], ["C", 0.168, 0.1676, 0.0144], ["C", 0.3325, 0.4992, 0.0145], ["C", 0.5023, 0.8304, 0.0147], ["C", 0.4992, 0.3315, 0.0122], ["C", 0.6659, 0.6649, 0.0146], ["C", 0.8343, 0.9988, 0.0143], ["C", 0.6625, 0.1632, 0.0131], ["C", 0.8319, 0.4964, 0.0132], ["C", 0.0004, 0.8305, 0.0144], ["C", 0.9963, 0.3302, 0.0137], ["Si", 0.1656, 0.6658, 0.0561], ["Si", 0.333, 0.9998, 0.0563], ["Si", 0.1674, 0.1673, 0.0564], ["Si", 0.3336, 0.5, 0.0564], ["Si", 0.5009, 0.8326, 0.0566], ["Si", 0.4999, 0.3329, 0.0553], ["Si", 0.666, 0.6662, 0.0564], ["Si", 0.8333, 0.9999, 0.0565], ["Si", 0.6657, 0.1663, 0.0558], ["Si", 0.8328, 0.4987, 0.0559], ["Si", 0.0003, 0.8326, 0.0566], ["Si", 0.9989, 0.3327, 0.0561], ["C", 0.1667, 0.5, 0.0703], ["C", 0.3333, 0.8333, 0.0703], ["C", 0.1667, 1.0, 0.0703], ["C", 0.3333, 0.3333, 0.0703], ["C", 0.5, 0.6667, 0.0703], ["C", 0.5, 0.1667, 0.0703], ["C", 0.6667, 0.5, 0.0703], ["C", 0.8333, 0.8333, 0.0703], ["C", 0.6667, 1.0, 0.0703], ["C", 0.8333, 0.3333, 0.0703], ["C", 0.0, 0.6667, 0.0703], ["C", 0.0, 0.1667, 0.0703], ["Si", 0.1667, 0.5, 0.1127], ["Si", 0.3333, 0.8333, 0.1127], ["Si", 0.1667, 1.0, 0.1127], ["Si", 0.3333, 0.3333, 0.1127], ["Si", 0.5, 0.6667, 0.1127], ["Si", 0.5, 0.1667, 0.1127], ["Si", 0.6667, 0.5, 0.1127], ["Si", 0.8333, 0.8333, 0.1127], ["Si", 0.6667, 1.0, 0.1127], ["Si", 0.8333, 0.3333, 0.1127], ["Si", 0.0, 0.6667, 0.1127], ["Si", 0.0, 0.1667, 0.1127], ["C", 0.1667, 0.6667, 0.1268], ["C", 0.3333, 0.0, 0.1268], ["C", 0.1667, 0.1667, 0.1268], ["C", 0.3333, 0.5, 0.1268], ["C", 0.5, 0.8333, 0.1268], ["C", 0.5, 0.3333, 0.1268], ["C", 0.6667, 0.6667, 0.1268], ["C", 0.8333, 0.0, 0.1268], ["C", 0.6667, 0.1667, 0.1268], ["C", 0.8333, 0.5, 0.1268], ["C", 0.0, 0.8333, 0.1268], ["C", 0.0, 0.3333, 0.1268], ["Si", 0.1667, 0.6667, 0.1691], ["Si", 0.3333, 0.0, 0.1691], ["Si", 0.1667, 0.1667, 0.1691], ["Si", 0.3333, 0.5, 0.1691], ["Si", 0.5, 0.8333, 0.1691], ["Si", 0.5, 0.3333, 0.1691], ["Si", 0.6667, 0.6667, 0.1691], ["Si", 0.8333, 0.0, 0.1691], ["Si", 0.6667, 0.1667, 0.1691], ["Si", 0.8333, 0.5, 0.1691], ["Si", 0.0, 0.8333, 0.1691], ["Si", 0.0, 0.3333, 0.1691], ["C", 1.0, 0.5, 0.183], ["C", 0.1667, 0.8333, 0.183], ["C", 0.0, 0.0, 0.183], ["C", 0.1667, 0.3333, 0.183], ["C", 0.3333, 0.6667, 0.183], ["C", 0.3333, 0.1667, 0.183], ["C", 0.5, 0.5, 0.183], ["C", 0.6667, 0.8333, 0.183], ["C", 0.5, 1.0, 0.183], ["C", 0.6667, 0.3333, 0.183], ["C", 0.8333, 0.6667, 0.183], ["C", 0.8333, 0.1667, 0.183], ["Si", 1.0, 0.5, 0.2254], ["Si", 0.1667, 0.8333, 0.2254], ["Si", 0.0, 0.0, 0.2254], ["Si", 0.1667, 0.3333, 0.2254], ["Si", 0.3333, 0.6667, 0.2254], ["Si", 0.3333, 0.1667, 0.2254], ["Si", 0.5, 0.5, 0.2254], ["Si", 0.6667, 0.8333, 0.2254], ["Si", 0.5, 1.0, 0.2254], ["Si", 0.6667, 0.3333, 0.2254], ["Si", 0.8333, 0.6667, 0.2254], ["Si", 0.8333, 0.1667, 0.2254], ["C", 0.1667, 0.6667, 0.2395], ["C", 0.3333, 0.0, 0.2395], ["C", 0.1667, 0.1667, 0.2395], ["C", 0.3333, 0.5, 0.2395], ["C", 0.5, 0.8333, 0.2395], ["C", 0.5, 0.3333, 0.2395], ["C", 0.6667, 0.6667, 0.2395], ["C", 0.8333, 0.0, 0.2395], ["C", 0.6667, 0.1667, 0.2395], ["C", 0.8333, 0.5, 0.2395], ["C", 0.0, 0.8333, 0.2395], ["C", 0.0, 0.3333, 0.2395], ["H", 0.1667, 0.6667, 0.2635], ["H", 0.3333, 0.0, 0.2635], ["H", 0.1667, 0.1667, 0.2635], ["H", 0.3333, 0.5, 0.2635], ["H", 0.5, 0.8333, 0.2635], ["H", 0.5, 0.3333, 0.2635], ["H", 0.6667, 0.6667, 0.2635], ["H", 0.8333, 0.0, 0.2635], ["H", 0.6667, 0.1667, 0.2635], ["H", 0.8333, 0.5, 0.2635], ["H", 0.0, 0.8333, 0.2635], ["H", 0.0, 0.3333, 0.2635], ["O", 0.563, 0.3537, 0.8325], ["O", 0.1791, 0.2048, 0.6942], ["O", 0.1516, 0.9638, 0.7554], ["Al", 0.9421, 0.0093, 0.8291], ["Al", 0.1027, 0.2878, 0.8798], ["Al", 0.3595, 0.0045, 0.8794], ["O", 0.0935, 0.2412, 0.749], ["O", 0.4803, 0.4438, 0.7654], ["Al", 0.8495, 0.5315, 0.7358], ["O", 0.0129, 0.3334, 0.6932], ["N", 0.7148, 0.662, 0.9102], ["O", 0.2905, 0.4081, 0.886], ["Al", 0.2917, 0.9559, 0.7356], ["Al", 0.7816, 0.1977, 0.8166], ["N", 0.0926, 0.143, 0.8553], ["O", 0.3343, 0.678, 0.9644], ["O", 0.4925, 0.2819, 0.6969], ["Al", 0.0548, 0.504, 0.7867], ["Y", 0.9323, 0.9066, 0.741], ["O", 0.3146, 0.1444, 0.9626], ["O", 0.5772, 0.7756, 0.8608], ["O", 0.0561, 0.4182, 0.8668], ["O", 0.2584, 0.6644, 0.9131], ["N", 0.4997, 0.5176, 0.9609], ["Al", 0.311, 0.153, 0.6847], ["O", 0.2878, 0.9804, 0.6967], ["O", 0.977, 0.5808, 0.8887], ["Al", 0.1933, 0.6227, 0.7341], ["Al", 0.4695, 0.9793, 0.8183], ["Al", 0.6165, 0.5867, 0.7431], ["O", 0.6921, 0.8257, 0.6521], ["O", 0.001, 0.0189, 0.6478], ["O", 0.8516, 0.5087, 0.6955], ["Y", 0.8196, 0.524, 0.9274], ["O", 0.16, 0.3475, 0.9643], ["O", 0.9867, 0.4778, 0.9609], ["Al", 0.3026, 0.8431, 0.6707], ["Al", 0.9889, 0.6859, 0.6771], ["Al", 0.5929, 0.251, 0.8605], ["O", 0.18, 0.8909, 0.8653], ["O", 0.6733, 0.3294, 0.9604], ["O", 0.8769, 0.0177, 0.6942], ["Al", 0.7113, 0.745, 0.8769], ["Y", 0.3279, 0.5018, 0.9315], ["Al", 0.0702, 0.9728, 0.8729], ["O", 0.9372, 0.0285, 0.7893], ["O", 0.0103, 0.545, 0.7498], ["O", 0.3249, 0.1653, 0.6473], ["O", 0.6137, 0.1207, 0.7973], ["Y", 0.5276, 0.2862, 0.7857], ["N", 0.533, 0.6963, 0.7499], ["O", 0.719, 0.2069, 0.7004], ["O", 0.3043, 0.1928, 0.8016], ["Al", 0.1549, 0.3292, 0.7166], ["Y", 0.6196, 0.1294, 0.9319], ["O", 0.2729, 0.7098, 0.8504], ["O", 0.0474, 0.6186, 0.8129], ["Al", 0.1428, 0.7922, 0.8287], ["O", 0.8534, 0.1895, 0.6504], ["O", 0.7227, 0.324, 0.8955], ["O", 0.0781, 0.9873, 0.912], ["O", 0.2611, 0.5209, 0.7093], ["Y", 0.8732, 0.0068, 0.9301], ["Al", 0.8865, 0.4073, 0.8718], ["O", 0.7025, 0.0064, 0.9024], ["Al", 0.6521, 0.9744, 0.8649], ["Al", 0.6087, 0.4457, 0.6757], ["Al", 0.8661, 0.8662, 0.6694], ["Al", 0.1588, 0.515, 0.6724], ["O", 0.2939, 0.9308, 0.8066], ["O", 0.0466, 0.8992, 0.8186], ["O", 0.4865, 0.831, 0.8073], ["O", 0.1436, 0.672, 0.6951], ["O", 0.3688, 0.9626, 0.9165], ["O", 0.308, 0.8051, 0.7431], ["Al", 0.6665, 0.6682, 0.9485], ["Al", 0.0157, 0.1788, 0.6696], ["O", 0.0106, 0.2529, 0.9144], ["Y", 0.5016, 0.6878, 0.6899], ["O", 0.8213, 0.6617, 0.9647], ["O", 0.1432, 0.8121, 0.6493], ["O", 0.4807, 0.9657, 0.9645], ["Al", 0.4005, 0.5534, 0.7771], ["O", 0.8094, 0.666, 0.7495], ["O", 0.5133, 0.4983, 0.6506], ["O", 0.2255, 0.541, 0.7699], ["O", 0.0171, 0.9951, 0.9655], ["O", 0.6926, 0.8353, 0.9631], ["O", 0.3947, 0.5373, 0.8177], ["O", 0.6897, 0.3586, 0.6514], ["O", 0.7839, 0.0617, 0.7463], ["Al", 0.9909, 0.3169, 0.9494], ["O", 0.1745, 0.8387, 0.9617], ["O", 0.8518, 0.6902, 0.6498], ["O", 0.1534, 0.345, 0.6487], ["O", 0.5677, 0.9034, 0.7061], ["O", 0.8755, 0.8734, 0.8618], ["Al", 0.1873, 0.0132, 0.7942], ["O", 0.9958, 0.4942, 0.6501], ["Al", 0.158, 0.6096, 0.8802], ["Al", 0.8437, 0.3439, 0.6742], ["Al", 0.5909, 0.2311, 0.7212], ["Y", 0.5414, 0.8983, 0.7582], ["O", 0.4138, 0.1911, 0.8771], ["Al", 0.3187, 0.8117, 0.9414], ["Y", 0.3467, 0.3176, 0.8447], ["O", 0.692, 0.3731, 0.7465], ["O", 0.9563, 0.8175, 0.6973], ["O", 0.7764, 0.3149, 0.8422], ["O", 0.4646, 0.1005, 0.7458], ["O", 0.62, 0.5721, 0.7033], ["O", 0.4591, 0.9764, 0.6509], ["Al", 0.9391, 0.1707, 0.769], ["Al", 0.1674, 0.997, 0.9454], ["N", 0.3232, 0.6729, 0.6548], ["Al", 0.4199, 0.6959, 0.8351], ["Al", 0.7398, 0.0535, 0.7071], ["O", 0.7935, 0.0585, 0.8367], ["N", 0.8263, 0.1556, 0.9606], ["O", 0.9313, 0.3046, 0.7921], ["N", 0.5232, 0.0388, 0.857]]}, "definitions": "The barrier for holes is the channel's valence edge less the insulator's, and that for electrons is the insulator's conduction edge less the channel's. By our own rule, the glass's valence edge passes over one filled level for every 20 anions, which in oxides usually puts it 0.2 to 0.7 eV under the highest, and with nitrogen can put it further. Its conduction edge passes over up to as many empty levels that are spread over fewer than ten atoms.", "run_times": ["r²SCAN and HSE06 on the channel's crystal (8 atoms): 8 s on 16 vCPUs (Intel Xeon).", "melt, quench and vibrations of the glass with PET-MAD, 6 runs (119 atoms): 2,649 to 3,465 s each on 4 vCPUs (AMD EPYC).", "r²SCAN relaxation of the glass in the DFT code, 6 runs (119 atoms): 105 to 296 s each on 16 vCPUs (AMD EPYC, Intel Xeon).", "levels of the glass in the DFT code, once with HSE06 and twice with dielectric-dependent PBE0, 6 runs (119 atoms): 175 to 276 s each on 16 vCPUs (AMD EPYC, Intel Xeon).", "melt and quench of the insulator on the channel with PET-MAD, 10 runs (289 atoms): 666 to 1,833 s each on 16 vCPUs (AMD EPYC, Intel Xeon).", "r²SCAN relaxation of the stack in the DFT code, 10 runs (385 atoms): 175 to 347 s each on 16 vCPUs (Intel Xeon)."]}